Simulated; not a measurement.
{"formula": "Rb2KZrOF5", "space_group": "I4mm", "property": "orbital make-up of the electronic states", "method": {"name": "r²SCAN, with Löwdin's projections of the states", "program": "our DFT code", "known_error": "In our tests on 61 crystals, our DFT code and VASP agreed within 0.05 eV on a centre and 1 point on a share nine times in ten, but another choice of orbitals often changes a share by 10 to 60% of itself, and typically moves a centre by 0.1 eV, or by 0.3 for an early metal's d and 0.7 for a metal's p."}, "notes": ["Our DFT code projects the states on free atoms' orbitals, made orthogonal by Löwdin's method, and our own script averages over energy, so counts and shares are approximate.", "A shell's centre is the mean energy of the middle 80% of its filled states, over all its element's atoms, and its marks are the means around their 10% and 90% points. Its count includes its share of the bonds, so a formally empty shell has one too.", "What a shell has below the lowest energy that is counted, as in the 2s bands of N, O and F, is left out, so its count can be short.", "Energies are from the valence-band top, and states are counted down to −12 eV, or −17 for Rb 4p and K 3p. A shell may have gaps between its marks, so its centre is a mean and needn't be a level. Weight in a distant band can pull a mark far out, and the centre too.", "The shares of the highest filled and the lowest empty state are means over any states that are degenerate with them. Those within 0.3 eV can differ, since a flatter band nearby can outweigh that state.", "These states are calculated without spin–orbit coupling, which would split Rb 4p.", "The remaining notes are on the crystal's structure and ground state.", "The gap of a halide in r²SCAN is typically 25 to 35% too narrow, by our tests."], "caution": "Some of these results are doubtful; see the notes after them.", "values": {"filled_shells": {"Rb 4p": {"electrons_per_atom": 6.0, "centre_eV": -9.06, "lower_mark_eV": -9.2, "upper_mark_eV": -9.0}, "K 3p": {"electrons_per_atom": 6.0, "centre_eV": -10.62, "lower_mark_eV": -10.7, "upper_mark_eV": -10.5}, "Zr 4d": {"electrons_per_atom": 1.7, "centre_eV": -2.81, "lower_mark_eV": -4.3, "upper_mark_eV": -0.1}, "O 2p": {"electrons_per_atom": 5.0, "centre_eV": -0.17, "lower_mark_eV": -0.7, "upper_mark_eV": 0.0}, "F 2p": {"electrons_per_atom": 5.7, "centre_eV": -3.04, "lower_mark_eV": -4.0, "upper_mark_eV": -2.0}}, "shares_within_0.3_eV_of_the_valence_band_top_percent": {"O 2p": 78, "F 2p": 9, "Zr 4d": 8, "the rest": 4}, "shares_within_0.3_eV_of_the_conduction_band_bottom_percent": {"Zr 4d": 1, "F 2p": 1, "the rest": 97}, "shares_of_the_highest_filled_state_percent": {"O 2p": 74, "F 2p": 14, "Zr 4d": 5, "the rest": 7}, "shares_of_the_lowest_empty_state_percent": {"Zr 4d": 1, "the rest": 99}}, "structure": {"cell": {"a": 6.44, "c": 9.246}, "sites": [["Rb", "4b", 0, 0.5, 0], ["K", "2a", 0, 0, 0.2339], ["Zr", "2a", 0, 0, 0.7499], ["O", "2a", 0, 0, 0.9513], ["F", "2a", 0, 0, 0.5107], ["F", "8c", 0.2245, 0.2245, 0.7212]], "relaxed_in": "r²SCAN", "starting_structure": "a calculated one from the Materials Project"}, "ground_state": {"method": "r²SCAN", "program": "our DFT code", "energy_above_hull_meV_per_atom": 32, "magnetic_order": "none"}, "notes_on_the_results": {"notes": ["The highest energy at which Rb 4p holds most of the states is −8.91 eV, and the next band begins 4.50 eV above that. The highest energy at which K 3p holds most of the states is −10.46 eV, and the next band begins 1.20 eV above that.", "The rest of the states lies in shells that aren't named, such as most elements' outer s, or in no orbital, as between the atoms. At the conduction-band bottom it is so large that the named shells are a poor description. Most metals' empty p shells aren't projected on, so their neighbours' counts and shares take in part of that weight."]}, "run_times": {"this_property": ["Our DFT code, r²SCAN single point with density of states (10 atoms, 6×6×6 k-mesh, 12×12×12 k-mesh for the density of states): 26 s on 16 vCPUs (Intel Xeon)."]}}